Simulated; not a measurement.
{"formula": "Ti2FeRh", "space_group": "P4/mmm", "property": "magnetocrystalline anisotropy and orbital moments", "method": {"name": "r²SCAN with spin–orbit coupling, in the projected form, by second variation, summed by tetrahedra", "program": "dft", "known_error": "On 20 ferromagnetic metals in our tests, given their measured structures and orders, it had the measured easy direction for 16 and the anisotropy constant within a factor of two for 10, but another order can reverse its sign. r²SCAN has no unique form for spins that can tilt. On 60 random magnets with small cells, in the DFT code but with smearing, older PAW data and coarser k-meshes, the spin–orbit part in its multicollinear form, which we trust less, differed from the projected form's by a median of 21%, and had the other sign for 6. In the projected form, second variation came within 10% of self-consistent runs for 56 of the 58 of those that had both."}, "notes": ["The anisotropy is for 0 K, and includes the dipolar energy. We haven't tested the orbital moments against measurements.", "The remaining notes are on the crystal's structure and ground state.", "r²SCAN can give a metal moments that are too large, or that the real one lacks, and can choose the wrong order."], "caution": "The crystal's structure or ground state is in some doubt; see the notes after the results.", "values": {"anisotropy_constant_MJ_per_m3": -0.15, "anisotropy_energy_meV_per_magnetic_atom": -0.051, "easy_plane_at_right_angles_to": "c", "direction_is_clear_of_the_k_point_error": true, "spin_magnetisation_T": 0.14, "orbital_moments_μB": {"spins along c": {"Ti": -0.009, "Fe": 0.026, "Rh": 0.006}, "spins along a": {"Ti": -0.011, "Fe": 0.025, "Rh": 0.012}}}, "structure": {"cell": {"a": 3.017, "c": 6.149}, "sites": [["Ti", "2g", 0, 0, 0.2362], ["Fe", "1c", 0.5, 0.5, 0], ["Rh", "1d", 0.5, 0.5, 0.5]], "relaxed_in": "r²SCAN", "starting_structure": "a calculated one from the Alexandria database"}, "ground_state": {"method": "r²SCAN", "program": "dft", "energy_above_hull_meV_per_atom": 0, "magnetic_order": "ferromagnetic"}, "notes_on_the_results": {"notes": ["Spin–orbit coupling is added to the collinear state by second variation. In r²SCAN the spin moments within atomic spheres are Ti −0.39, Fe 1.74, Rh 0.13 μB. The magnetic atoms are taken to be those of Fe.", "The spins lie in the plane at right angles to c. Along c they cost 0.051 meV per magnetic atom more, so K = −0.147 MJ/m³, to within about 0.010 from the k-points and how they are summed.", "In meV per magnetic atom, the energy along a less that along c is made of −0.041 from spin–orbit coupling in second variation with smearing, +0.002 from removing the smearing and −0.012 from the dipolar fields between the atoms (without a sample's shape). Half the change in each element's spin–orbit energy is Ti −0.006, Fe −0.042, Rh +0.010. That splits what two elements cause together equally between them, and would add up to the first part if second order were exact.", "Orbital moments are means over a site's atoms, projected on orthogonalised (Löwdin) atomic orbitals, in second variation, and positive where parallel to the atom's spin.", "The anisotropy field 2|K|/M would be 2.58 T, but no field, magnetic hardness or energy product is given as a value where μ₀M is under 0.2 T.", "The dipolar part is summed over the spin density of the run without spin–orbit coupling. It leaves out each atom's field on itself, taking an atom to be all the points that lie nearest to it. With touching spheres as the atoms, it would be −0.0120 meV per magnetic atom, in place of −0.0123.", "In its projected form, r²SCAN sees the spin density only along the direction that is being tested, so a tilt of the spins away from that direction has no exchange field.", "The finest k-mesh has 6,912 points. The directions' energies are summed on it by tetrahedra, which have no smearing but converge more slowly with the k-mesh. The density, the spin and orbital moments and the elements' shares have a Gaussian smearing of 0.1 eV. The PAW data and the cutoff, of 561 eV, are the defaults of the DFT code.", "The remaining notes are on the crystal's structure and ground state.", "Learned potentials relaxed some other structures of this formula and put them higher, and DFT didn't calculate them, so one may still be lower."]}, "run_times": {"this_property": ["r²SCAN single point (4 atoms, 864 k-points, spin-polarised): 11 s on 4 vCPUs (Intel Xeon).", "NumPy and SciPy, dipolar sum over the spin density: 1 s on 4 vCPUs (Intel Xeon).", "r²SCAN single point with force-theorem magnetic anisotropy, continued from the converged state (4 atoms, 864 k-points, 6,912-point k-mesh for the non-self-consistent bands, spin-polarised): 81 s on 4 vCPUs (Intel Xeon).", "Together these used 6.2 vCPU-minutes."]}}